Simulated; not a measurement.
{"material": "I4/m Ti₄O₅(001) on Pm-3m LiTl(100)", "family": "joints between two conductors", "design": {"substrate": "LiTl", "film": "Ti4O5", "fit": 1}, "method": "One abrupt interface between two stoichiometric slabs in vacuum, at 0 K, with the film strained to the substrate. Indices are on the axes of each space group's standard setting. Each crystal was relaxed beforehand in r²SCAN+rVV10 in VASP. The learned potential PET-MAD ranked its faces and endings, and with D3 chose the arrangement, and but for magnetic metals and some other magnets set the film's thinning and inner displacements and each slab's far face, which DFT holds as they are. r²SCAN+rVV10 in our DFT code (PAW, 480 eV, dipole correction) relaxed up to 6 Å on each side of the interface, and the same atoms of each slab alone, for up to three pairs of endings. The values are those of the pair with the highest work of separation less the cost of its two cuts, which is the potential's less what the bare slabs gain in DFT.", "check_against_measurements": {"summary": "The works were compared with published values for 30 pairs. The 6 pairs of solid elements, whose values rest on estimated surface energies, were 0.27 J/m² off (root mean square), but the 24 of a metal on a carbide, nitride or boride, mostly measured as liquid drops and then raised by 28% (the median by which the solid metals' calculated surface energies exceed their liquids' measured surface tensions), were 1.3 J/m² too high on average, and their differences hardly beat predicting none (1.15 against 1.26 J/m²). The work functions of 41 faces, nearly all of elements, were 0.31 eV off, and 0.11 eV too low on average. Works between other compounds, and the distance, are unchecked. About a fifth of the library was added after this comparison: most of its magnets, ordered alloys and semimetals, every crystal of over 24 atoms, and those with Pr, Nd or a noble gas.", "properties": {"work of separation": {"bar": "missed, with an error in a change of 1.18 J/m², against a bar of 0.45 and 1.44 for predicting no change", "least_change_taken_as_resolved": "1.45 J/m²"}, "contact potential": {"bar": "missed, with an error in a change of 0.41 eV, against a bar of 0.30 and 0.82 for predicting no change", "least_change_taken_as_resolved": "0.45 eV"}}}, "warnings": ["Nothing tests how far the two crystals would react in time, or whether this interface could be grown. Other faces, endings or oxygen contents can give very different values."], "caution": "Some of these results are doubtful; see the notes after them.", "substrate": {"formula": "LiTl", "space_group": "Pm-3m", "lattice_lengths_A": [3.43, 3.43, 3.43], "face": "(100)", "cells_in_the_ending": 1, "outer_planes_before_relaxing": "Li, Tl at 1.7 Å", "on_the_relaxed_bare_face": "each element's outermost atom lies at a depth of 0.0 Å for Li and 1.4 Å for Tl", "bare_work_function_eV": 2.62}, "film": {"formula": "Ti4O5", "space_group": "I4/m", "lattice_lengths_A": [6.59, 6.59, 4.143], "face": "(001)", "cells_in_the_ending": 1, "outer_planes_before_relaxing": "Ti₄O₅, Ti₄O₅ at 2.1 Å", "on_the_relaxed_bare_face": "each element's outermost atom lies at a depth of 0.0 Å for O and 0.4 Å for Ti", "note": "The lattice lengths are the unstrained crystal's, and the bare levels the strained film's.", "bare_work_function_eV": 2.18}, "fit": "1 cell of Ti₄O₅(001) on 4 of LiTl(100), with [010] along [010], in 47.1 Å² and 86 atoms; the film is strained by +4.1% and +4.1% in the plane and −1.8% along its normal", "values": {"work_of_separation_J_per_m2": 1.31, "shortest_distance_across_A": 1.9, "contact_potential_eV": -0.44}, "standard_errors": {}, "definitions": {"work_of_separation_J_per_m2": "The energy to part the interface into two relaxed slabs, with the film still strained.", "shortest_distance_across_A": "The shortest distance between an atom of the substrate and one of the film.", "contact_potential_eV": "The film's work function less the substrate's, on the bare faces that join."}, "search": ["the learned potential PET-MAD, with D3's dispersion, relaxed 32 placings of 2 pairs of endings, and has a work of separation of 1.46 J/m² for this one", "LiTl ends, before relaxing and in one cell of its face, in Li, Tl at 1.7 Å", "Ti₄O₅ ends, before relaxing and in one cell of its face, in Ti₄O₅, Ti₄O₅ at 2.1 Å"], "other_endings": ["in the same DFT with LiTl ending in Tl, Li at 1.7 Å, which ranks 0.22 J/m² behind: contact potential −1.64 eV and work of separation 1.11 J/m², with a bare work function of 3.81 eV for LiTl and Ti–Tl nearest across (its joined cell's furthest atom, of Li, moved 0.36 Å; less sure, for a slab that may have changed form)"], "bonding": "shortest distance across 1.90 Å (O–Li, the film's atom first); contacts within 1.17 times their covalent radii and 0.7 Å of both atoms' shortest: O–Li 10.6 per nm² at 1.90–2.11 Å, Ti–Tl 4.3 per nm² at 3.19–3.33 Å", "structure": {"cell_A": [[6.86, 0.0, 0.0], [0.0, 6.86, 0.0], [0.0, 0.0, 38.4]], "symbols": "Tl Li Tl Li Tl Li Tl Li Tl Li Tl Li Tl Li Tl Li Tl Li Tl Li Tl Li Tl Li Tl Li Tl Li Tl Li Tl Li Ti Ti Ti Ti O O O O O Ti Ti Ti Ti O O O O O Ti Ti Ti Ti O O O O O Ti Ti Ti Ti O O O O O Ti Ti Ti Ti O O O O O Ti Ti Ti Ti O O O O O", "substrate_atoms": 32, "positions_from_the_learned_potential_A": [[1.71, 1.7, 7.35], [0.0, 6.85, 9.22], [1.71, 1.71, 10.79], [0.0, 0.0, 12.5], [1.71, 1.71, 14.21], [0.08, 6.75, 15.85], [1.65, 1.72, 17.91], [6.84, 6.57, 18.81], [1.71, 5.13, 7.35], [0.0, 3.43, 9.22], [1.71, 5.14, 10.79], [0.0, 3.43, 12.5], [1.71, 5.14, 14.21], [0.1, 3.56, 15.91], [1.82, 4.94, 17.88], [6.26, 3.61, 18.94], [5.14, 1.7, 7.35], [3.43, 6.85, 9.22], [5.14, 1.71, 10.79], [3.43, 0.0, 12.5], [5.14, 1.71, 14.21], [3.29, 0.04, 15.92], [5.4, 1.77, 17.29], [3.93, 0.58, 18.93], [5.14, 5.13, 7.35], [3.43, 3.43, 9.22], [5.14, 5.14, 10.79], [3.43, 3.43, 12.5], [5.14, 5.14, 14.21], [3.36, 3.37, 16.01], [4.85, 5.26, 17.53], [3.36, 3.03, 20.39], [4.49, 1.02, 30.77], [2.78, 5.23, 30.78], [1.69, 2.22, 30.77], [5.48, 3.59, 30.78], [3.59, 2.95, 30.99], [4.79, 5.62, 30.94], [2.38, 0.33, 31.02], [6.46, 1.83, 31.05], [1.03, 4.17, 30.91], [0.97, 4.61, 28.9], [6.21, 1.54, 28.97], [5.12, 5.85, 28.94], [2.1, 0.12, 28.94], [0.15, 6.47, 28.9], [1.45, 2.26, 28.88], [5.8, 3.77, 28.88], [3.04, 5.06, 28.86], [4.18, 0.87, 28.82], [4.4, 1.16, 26.83], [2.79, 5.01, 26.85], [1.67, 2.32, 26.85], [5.48, 3.57, 26.85], [3.54, 3.04, 26.84], [4.84, 5.72, 26.87], [2.37, 0.31, 26.86], [6.45, 1.69, 26.9], [0.8, 4.24, 26.88], [0.95, 4.61, 24.87], [6.19, 1.61, 24.89], [5.1, 5.77, 24.85], [2.03, 0.12, 24.86], [0.09, 6.49, 24.86], [1.41, 2.29, 24.86], [5.77, 3.76, 24.84], [3.02, 5.11, 24.84], [4.22, 0.81, 24.82], [4.4, 1.09, 22.76], [2.75, 5.06, 22.8], [1.68, 2.33, 22.84], [5.49, 3.59, 22.77], [3.54, 3.04, 22.74], [4.84, 5.73, 22.84], [2.33, 0.33, 22.83], [6.44, 1.68, 22.86], [0.77, 4.24, 22.87], [1.0, 4.59, 20.88], [6.19, 1.55, 20.89], [5.01, 5.65, 20.83], [2.06, 0.16, 20.82], [0.07, 6.46, 20.78], [1.42, 2.33, 20.93], [5.79, 3.67, 20.75], [3.02, 5.06, 20.78], [4.16, 0.82, 20.74]], "relaxed_positions_A": [[1.71, 1.7, 7.35], [0.0, 6.85, 9.22], [1.71, 1.71, 10.79], [0.0, 0.0, 12.5], [1.71, 1.71, 14.21], [0.05, 6.76, 15.75], [1.73, 1.74, 17.55], [6.84, 6.64, 18.69], [1.71, 5.13, 7.35], [0.0, 3.43, 9.22], [1.71, 5.14, 10.79], [0.0, 3.43, 12.5], [1.71, 5.14, 14.21], [0.08, 3.56, 15.79], [1.85, 4.99, 17.71], [6.37, 3.59, 18.82], [5.14, 1.7, 7.35], [3.43, 6.85, 9.22], [5.14, 1.71, 10.79], [3.43, 0.0, 12.5], [5.14, 1.71, 14.21], [3.35, 0.01, 15.79], [5.31, 1.83, 17.21], [3.89, 0.5, 18.8], [5.14, 5.13, 7.35], [3.43, 3.43, 9.22], [5.14, 5.14, 10.79], [3.43, 3.43, 12.5], [5.14, 5.14, 14.21], [3.37, 3.42, 15.83], [4.91, 5.2, 17.4], [3.27, 2.92, 20.29], [4.48, 0.99, 30.67], [2.77, 5.2, 30.68], [1.68, 2.2, 30.67], [5.47, 3.56, 30.67], [3.58, 2.92, 30.89], [4.78, 5.59, 30.84], [2.37, 0.3, 30.92], [6.45, 1.81, 30.95], [1.02, 4.15, 30.81], [0.96, 4.59, 28.8], [6.2, 1.51, 28.87], [5.11, 5.83, 28.84], [2.09, 0.09, 28.84], [0.14, 6.44, 28.8], [1.44, 2.24, 28.78], [5.8, 3.74, 28.78], [3.03, 5.03, 28.76], [4.17, 0.85, 28.72], [4.39, 1.13, 26.73], [2.78, 4.98, 26.75], [1.66, 2.29, 26.75], [5.47, 3.54, 26.75], [3.53, 3.02, 26.74], [4.84, 5.69, 26.76], [2.36, 0.28, 26.76], [6.44, 1.67, 26.79], [0.79, 4.21, 26.78], [0.96, 4.58, 24.76], [6.18, 1.57, 24.79], [5.1, 5.77, 24.73], [2.03, 0.05, 24.76], [0.09, 6.45, 24.77], [1.38, 2.24, 24.77], [5.82, 3.75, 24.74], [3.03, 5.06, 24.76], [4.19, 0.79, 24.73], [4.4, 1.13, 22.69], [2.77, 5.08, 22.72], [1.67, 2.27, 22.75], [5.51, 3.51, 22.69], [3.52, 3.02, 22.65], [4.83, 5.69, 22.74], [2.39, 0.32, 22.76], [6.47, 1.61, 22.78], [0.8, 4.17, 22.75], [0.98, 4.66, 20.76], [6.17, 1.61, 20.8], [4.94, 5.59, 20.71], [2.05, 0.09, 20.77], [0.02, 6.47, 20.65], [1.39, 2.26, 20.82], [5.8, 3.67, 20.65], [2.99, 4.98, 20.67], [4.17, 0.82, 20.65]], "largest_force_eV_per_A": 0.053}, "notes_on_the_results": {"warnings": ["The crystals have begun to react or mix, and the values include that. These atoms have lost at least half of their shortest bonds to their own crystal, and are bonded to the other: 1 Li of LiTl (from Tl to O).", "In the joined cell, through much of the slab of Ti₄O₅, some distances between neighbours have changed by about 0.3 Å beyond any strain, so it may no longer have the structure that is named."]}, "run_times": ["structure search with the learned potential PET-MAD and D3 (86 atoms): 217 s on 16 vCPUs (AMD EPYC).", "r²SCAN+rVV10 relaxation of a slab in our DFT code, 6 runs (32 to 86 atoms): 25 to 180 s each on 16 vCPUs (AMD EPYC, Intel Xeon).", "r²SCAN+rVV10 single point of a slab in our DFT code, 5 runs (32 to 86 atoms): 25 to 164 s each on 16 vCPUs (AMD EPYC, Intel Xeon)."]}